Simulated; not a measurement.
{"formula": "Ba2Si5N8", "space_group": "Pmn2_1", "property": "point defect", "of": {"defect": "interstitial H"}, "method": {"name": "HSE06 supercell at one k-point, with the atoms held where r²SCAN left them after a search in PBEsol, and corrected for its size", "program": "VASP 6.6.1, with our DFT code for the band gap and the permittivities, and pydefect 0.10.1 for the correction", "known_error": "Hydrogen's levels were 0.09 eV from measured ones on average in eight semiconductors, though in wide gaps it came out deep where a shallow state is also seen."}, "notes": ["Charges from +1 to −1 were calculated, in a supercell of 120 atoms whose images lie 11.7 Å apart. There, at one mean-value k-point, away from Γ, VASP relaxed eleven defect structures with PBEsol, and then, with r²SCAN, the best at each charge that the defect held. A relaxation stops, often at its first step in the second functional, once it is predicted to gain under 4 meV more in the first or 8 meV in the second, and that gain is counted. One that runs out of steps may have up to 50 meV left. The size correction (after Kumagai and Oba) uses a static permittivity of 10.2 to 12.2 by axis.", "Only its likeliest places were calculated, so a lower one may have been missed. Only the nearest neighbours are listed, so longer bonds may be left out.", "The remaining notes are on the crystal's structure and ground state.", "The gap in r²SCAN is typically 20 to 30% too narrow, by our tests."], "caution": "Some of these results are doubtful; see the notes after them.", "structure": {"cell": {"a": 5.784, "b": 6.968, "c": 9.387}, "sites": [["Ba", "2a", 0, 0.1201, 0], ["Ba", "2a", 0, 0.1442, 0.3676], ["Si", "2a", 0, 0.5804, 0.9072], ["Si", "2a", 0, 0.6001, 0.4712], ["Si", "2a", 0, 0.9475, 0.6903], ["Si", "4b", 0.2493, 0.6639, 0.1887], ["N", "2a", 0, 0.4235, 0.6031], ["N", "2a", 0, 0.5818, 0.0973], ["N", "2a", 0, 0.8014, 0.8386], ["N", "2a", 0, 0.8242, 0.5327], ["N", "4b", 0.2383, 0.0947, 0.6982], ["N", "4b", 0.2469, 0.554, 0.3611]], "relaxed_in": "r²SCAN", "starting_structure": "a calculated one from the Materials Project"}, "values": {"host_band_gap_eV": 4.13, "stable_charges": [1, -1], "transition_levels": [{"charges": "+1/-1", "above_valence_band_eV": 2.61, "below_conduction_band_eV": 1.52}]}, "ground_state": {"method": "r²SCAN", "program": "our DFT code", "energy_above_hull_meV_per_atom": 0, "magnetic_order": "none"}, "notes_on_the_results": {"notes": ["VASP then ran HSE06 on four of the defect's structures and on the perfect cell, with the atoms held. Those are the states that were stable in r²SCAN or might become so, and the hybrid hasn't tested any other charge. The valence-band top is the perfect cell's highest level, moved by r²SCAN's step from its k-point to the true top, and the gap of 4.1 eV is HSE06's by our DFT code.", "As the Fermi level rises through the gap, the defect's charge goes from +1 to −1. (+1/−1) lies 2.61 eV above the valence-band top and 1.52 eV below the conduction-band bottom. It takes more than one electron at once (negative U), and there the charge 0 lies 0.99 eV higher.", "Counting from the valence-band top, the study from r²SCAN's energies, in the same gap, has (+1/−1) at 2.62 eV.", "At a charge of +1, it has 1 N at 1.03 Å. At a charge of −1, it has 2 Si at 2.18 to 2.64 Å, 2 Ba at 2.31 to 2.34 Å and 3 N at 2.42 to 2.58 Å.", "HSE06 often makes so wide a gap too narrow, by a few tenths of an eV or, in the widest, by over 2 eV, so levels may lie further from one edge or both than is given, and one just inside the true gap may be missed."]}, "run_times": {"this_property": ["Our DFT code, r²SCAN single point (30 atoms, 24 k-points): 14 s on 4 vCPUs (AMD EPYC).", "Our DFT code, HSE06 single point with band energies (30 atoms, 18 k-points, bands at 2 k-points): 1.9 min on 16 vCPUs (AMD EPYC).", "Our DFT code, r²SCAN single point with band energies (30 atoms, 75 k-points, bands at 4 k-points): 9 s on 16 vCPUs (AMD EPYC).", "Our DFT code, r²SCAN DFPT Γ-point phonons, permittivity and Born charges with their ground state (30 atoms, 24 k-points, further k-points of its own for the field's response): 82 s on 16 vCPUs (AMD EPYC).", "pydefect, finite-size charge corrections, 18 runs: 2 to 6 s each on 4 vCPUs, summing to 56 s.", "Its runs, timed or not, include those on the perfect crystal, and the semilocal search for the defect's structures."]}}